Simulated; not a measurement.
{"formula": "Sr2NiRh3Ga4", "space_group": "P-4m2", "property": "electric field gradients and quadrupole couplings", "method": {"name": "r²SCAN", "program": "our DFT code", "known_error": "In our tests on 74 crystals, 83 quadrupole couplings of various elements lay typically 10% from the measured ones, and within 25% four times in five, though small ones can be far off."}, "notes": ["The gradients are for atoms at rest. Vzz is the tensor's principal value of largest size. A coupling is the size of eQVzz/h, for the isotope's tabulated quadrupole moment Q (Stone, IAEA, INDC(NDS)-0833, 2021). A site's number counts its element's sites in the structure's order.", "The gradient at Ni is less sure than the known error says. In our repeats of gradients over 0.3 × 10²¹ V/m² that passed our other checks, our DFT code's and VASP's sizes differed by over a quarter at 17 of 48 sites of Ni and 12 of 44 of Ir, against 4% of all others."], "caution": "Some of these results are doubtful; see the notes after them.", "values": {"sites": {"Sr": {"Vzz_1e21_V_per_m2": 1.09, "asymmetry": 0.72, "isotope": "87Sr", "quadrupole_coupling_size_MHz": 8.05, "highest_NQR_line_MHz": 1.28}, "Ni": {"Vzz_1e21_V_per_m2": 0.53, "asymmetry": 0.0, "isotope": "61Ni", "quadrupole_coupling_size_MHz": 2.07, "highest_NQR_line_MHz": 1.04}, "Rh1": {"Vzz_1e21_V_per_m2": 3.28, "asymmetry": 0.0}, "Rh2": {"Vzz_1e21_V_per_m2": -4.47, "asymmetry": 0.03}, "Ga1": {"Vzz_1e21_V_per_m2": -0.6, "asymmetry": 0.0, "Vzz_axis": "along c", "isotope": "69Ga", "quadrupole_coupling_size_MHz": 2.48, "highest_NQR_line_MHz": 1.24}, "Ga2": {"Vzz_1e21_V_per_m2": -0.45, "asymmetry": 0.0, "Vzz_axis": "along c", "isotope": "69Ga", "quadrupole_coupling_size_MHz": 1.87, "highest_NQR_line_MHz": 0.936}, "Ga3": {"Vzz_1e21_V_per_m2": 3.95, "asymmetry": 0.97, "Vzz_axis": "at right angles to c", "isotope": "69Ga", "quadrupole_coupling_size_MHz": 16.3, "highest_NQR_line_MHz": 9.37}}}, "structure": {"cell": {"a": 4.266, "c": 10.236}, "sites": [["Sr", "2g", 0, 0.5, 0.2441], ["Ni", "1a", 0, 0, 0], ["Rh", "1b", 0.5, 0.5, 0], ["Rh", "2g", 0, 0.5, 0.6289], ["Ga", "1c", 0.5, 0.5, 0.5], ["Ga", "1d", 0, 0, 0.5], ["Ga", "2g", 0, 0.5, 0.879]], "relaxed_in": "r²SCAN", "starting_structure": "a calculated one from the Alexandria database"}, "ground_state": {"method": "r²SCAN", "program": "our DFT code", "energy_above_hull_meV_per_atom": 56, "magnetic_order": "none"}, "notes_on_the_results": {"notes": ["At Ga1, a coarser mesh of k-points changes the gradient by 8%.", "At Ga2, a coarser mesh of k-points changes the gradient by 11%.", "By Löwdin's projections, Ga1's p orbital along the axis of Vzz holds 0.70 electrons, and the two across it 0.65 each on average; Ga2's p orbital along the axis of Vzz holds 0.70 electrons, and the two across it 0.65 each on average; Ga3's p orbital along the axis of Vzz holds 0.75 electrons, and the two across it 0.77 each on average. These counts move charge from anions to cations, so they compare only between sites with like neighbours, and to about 0.03 electron. In our tests an imbalance of under 0.2 electron followed the gradient poorly.", "At Sr, Ni, Rh1 and Rh2, a coarser mesh of k-points may change the gradient by up to a quarter, or by 0.04 × 10²¹ V/m² where it is small.", "Where the asymmetry is near 1, Vzz's sign and axis say little."]}, "run_times": {"this_property": ["Our DFT code, r²SCAN single point with electric field gradients (10 atoms, 2,250 k-points): 40 s on 16 vCPUs (AMD EPYC).", "Our DFT code, r²SCAN single point with electric field gradients (10 atoms, 968 k-points): 74 s on 4 vCPUs (AMD EPYC).", "Our DFT code, r²SCAN single point (10 atoms, 486 k-points): 59 s on 4 vCPUs (AMD EPYC).", "Together these used 20 vCPU-minutes."]}}